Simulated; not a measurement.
{"formula": "MgIrCuZn", "space_group": "Pmmm", "property": "plasma frequency and Fermi velocity", "method": {"name": "r²SCAN", "program": "The DFT code and BoltzTraP2 26.3.1", "known_error": "In our tests on 28 metals, its plasma frequencies missed the measured ones by 13% in the median and were mostly too high, most of all in the magnets Fe and FeSn, at 1.7 and 2.6 times the measured."}, "notes": ["BoltzTraP2 interpolated the bands from 1458 irreducible k-points. The sums over the Fermi surface are at 300 K, without spin–orbit coupling. The plasma frequency is Drude's, unscreened. All electrons are taken to have one mean free path λ, which isn't calculated. Correlations that make electrons heavier are left out."], "values": {"plasma_frequency_eV": 5.77, "rms_fermi_velocity_1e5_m_per_s": 8.4, "resistivity_times_mean_free_path_1e-16_ohm_m2": 12.7, "lowest_plasma_frequency_eV": 5.26, "highest_plasma_frequency_eV": 6.3, "resistivity_times_mean_free_path_along_best_axis_1e-16_ohm_m2": 10.7, "resistivity_times_mean_free_path_along_worst_axis_1e-16_ohm_m2": 15.0}, "structure": {"cell": {"a": 3.631, "b": 3.845, "c": 3.941}, "sites": [["Mg", "1a", 0, 0, 0], ["Ir", "1d", 0.5, 0, 0.5], ["Cu", "1f", 0.5, 0.5, 0], ["Zn", "1g", 0, 0.5, 0.5]], "relaxed_in": "r²SCAN", "starting_structure": "a calculated one from the Alexandria database"}, "ground_state": {"method": "r²SCAN", "program": "dft", "energy_above_hull_meV_per_atom": 39, "magnetic_order": "none"}, "notes_on_the_results": {"notes": ["The plasma frequency is 6.30 eV along a, 5.69 along c and 5.26 along b, with a root mean square of 5.77. On their own k-mesh, these sums have 0.25 states per eV and atom at the Fermi level.", "The resistivity times λ is 10.7 × 10⁻¹⁶ Ω m² along a, 13.2 along c and 15.0 along b, with a harmonic mean of 12.7."]}, "run_times": {"this_property": ["r²SCAN single point with band energies, 4 runs (4 atoms, 784 k-points): from 8 s (bands at 320 k-points) to 13 s (bands at 588 k-points) on 4 vCPUs (AMD EPYC), summing to 43 s.", "r²SCAN single point with band energies (4 atoms, 784 k-points, bands at 1,458 k-points): 10 s on 16 vCPUs (AMD EPYC).", "BoltzTraP2, band interpolation and Boltzmann transport, 3 runs (4 atoms, 4 bands): from 11 s (225 irreducible k-points) to 20 s (1,458 irreducible k-points) on 4 vCPUs (AMD EPYC), summing to 43 s.", "Together these used 8.4 vCPU-minutes."]}}